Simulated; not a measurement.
{"material": "A free film of tetragonal (P4₂/nmc) ZrO2 with (112) faces, 10 layers of cations thick, at its crystal's own lattice, bare", "series": ["A free film of tetragonal (P4₂/nmc) ZrO2 with (112) faces, at its crystal's own lattice, bare. What changes is the thickness.", "A free film of a compound in the phase tetragonal (P4₂/nmc) with (112) faces, 10 layers of cations thick, at its crystal's own lattice, bare. What changes is the compound.", "A free film of ZrO2 with faces that come from the fluorite cube's {110}, 10 layers of cations thick, at its crystal's own lattice, bare. What changes is the phase and its face."], "method": "Plane-wave PAW DFT in VASP 6.6.1, with static nuclei and a 600 eV cutoff, on a neutral periodic film of Zr20O40 with 14 Å of vacuum and a dipole correction. It was cut from the crystal's r²SCAN+rVV10 structure (indexed on a cell of 3.595, 3.595 and 5.204 Å at 90.0°, 90.0° and 90.0°), with a face of 5.084 × 7.275 Å at 90.0°. Energies are on a 2×1 k-mesh that is shifted off Γ. Levels are on a 2×2 one with Γ, which can miss a band's edge, and so are HSE06's energies, as differences from r²SCAN+rVV10's. One-shot HSE06 is HSE06's energy and levels on r²SCAN+rVV10's orbitals, without self-consistency. There is no vibrational energy, substrate or electrode. The learned potential PET-MAD, with an electrostatic term of ours, relaxed 231 arrangements of a face on 1 cut between the layers of cations, with the inside held, and then 23 whole films. It also relaxed 22 starts made from the forms that like films take at another thickness or strain, in a smaller cell or in a like compound. With steps from PET-MAD, r²SCAN+rVV10 relaxed 2 structures, and this is the lowest that keeps the phase. The others ended -0.56 eV from it. No larger cell was searched, and no other phase unless this film or a like one fell into it. Every atom was free, with no symmetry. The other functionals' values are single points on that structure and on its crystal's. By our own marks, a film keeps its phase if at most a twentieth of its middle layers' bonds break, as few are new, and as vectors they lie within 0.3 Å of the crystal's on average, and keep 40% of the differences between their lengths. A bond that moves by over 1.2 Å counts as broken.", "known_errors": ["r²SCAN+rVV10's bare surface energies, as means over Wulff shapes, against 17 measured on oxides, nearly all by calorimetry on powders: 28% off on average (our mark is 25%), and 7 are too large in size; the changes between them are 79% off (mark 50%), and 37 of 49 go the right way. This missed our marks. The measurements disagree too: monoclinic ZrO2 has 3.45 J/m² by its heat of solution (Radha et al., 2009), and 1.93 by that of adsorbing water (Drazin and Castro, 2015).", "r²SCAN+rVV10's shifts of the outer atoms, against 18 from diffraction on TiO2, Al2O3, MgO and ZnO: 64% off on average (our mark is 40%), and 12 are too large in size; 16 of 18 have the right sign. This missed our marks.", "The crystals' ionisation energies in HSE06, one-shot or self-consistent, against 9 from photoemission on oxides and GaN: 7% off on average (our mark is 10%), and 3 are too large in size; the changes between them are 71% off (mark 50%), and 24 of 27 go the right way. This missed our marks.", "A search with twice the effort, from another seed, found a lower form, by over 0.02 J/m², in 0 of 40 bare films that keep their phase. The largest gain was 0.00 J/m², or 0% of their mean surface energy.", "The records give the forms so found, but a film with no such start may have missed as much.", "In PBEsol, Quantum ESPRESSO's energies for each area differ from VASP's by 1.1% on average, in 82 of our bare films.", "On average over the 319 of our bare ZrO2 films that had both, one-shot HSE06 differs from self-consistent HSE06 by 0.2% in the energy for each area, +0.05 eV (+0.6%) in the ionisation energy and +0.12 eV (+2.4%) in the gap."], "doubts": ["Some of these results are doubtful; see the notes after them."], "thickness_at_the_crystal's_density_nm": 1.82, "r²SCAN+rVV10_phase": "Of the 96 bonds that its middle has as cut, it has broken 2, and it has made 0 new. As vectors they lie 0.09 Å from the crystal's, and have 106% of the differences between their lengths. The coordination there is 6.6. So it keeps its phase. It is only metastable, as another film that was found lies 0.56 eV a cell (28 meV per cation) lower in r²SCAN+rVV10, at the same lattice. Of the 96 bonds that that one's middle has as cut, it has broken 12, and it has made 0 new. As vectors they lie 0.55 Å from the crystal's, and have 116% of the differences between their lengths. The coordination there is 6.8. So it has left its phase, as it was cut. Of the compound's crystals that we calculated, each turned and strained to fit, the nearest to its middle is polar orthorhombic (Pca2₁), with the atoms a root-mean-square 0.04 Å off, and the next is non-polar orthorhombic (Pbcn), at 0.37 Å.", "energies": {"about": "The film's energy over that of its crystal, for the area of its two faces, so it's their mean.", "surface_energy_J_per_m2": {"r²SCAN+rVV10": 1.908, "r²SCAN": 1.656, "PBEsol": 1.563, "LDA": 1.833, "one-shot HSE06": 1.534, "spread_as_percent_of_the_main_value": 20}, "the_compound's_usual_phase": "monoclinic (P2₁/c)", "the_film's_energy_over_that_phase's_crystal_meV_per_cation": {"r²SCAN+rVV10": 501.2, "r²SCAN": 461.9, "PBEsol": 439.6, "LDA": 477.9, "one-shot HSE06": 450.8}, "its_own_crystal's_part_of_that_meV_per_cation": {"r²SCAN+rVV10": 60.9, "r²SCAN": 79.8, "PBEsol": 78.7, "LDA": 54.7, "one-shot HSE06": 96.6}}, "r²SCAN+rVV10_stress": {"about": "The film's stress beyond its crystal's, as the mean of its two faces. It's positive where a face would shrink, and x is along the cell's first axis.", "surface_stress_N_per_m": {"xx": -2.2, "yy": 5.35, "xy": -0.02}}, "levels_eV": {"the_top's_vacuum_over_the_bottom's": {"r²SCAN+rVV10": 0.0, "r²SCAN": 0.0, "PBEsol": 0.0, "LDA": 0.0}, "about_the_edges": "Against the vacuum beside each face. The film's own edges are its last filled and first empty levels, wherever in the film they lie. The crystal's edges are those of the bulk, placed by the mean potential at the middle layers' cations, so they leave out surface states and confinement.", "the_film's_own_edges": {"r²SCAN+rVV10": {"top": {"ionisation_energy": 6.33, "electron_affinity": 2.37}, "bottom": {"ionisation_energy": 6.32, "electron_affinity": 2.37}, "gap": 3.96}, "one-shot HSE06": {"top": {"ionisation_energy": 7.07, "electron_affinity": 1.91}, "bottom": {"ionisation_energy": 7.07, "electron_affinity": 1.91}, "gap": 5.16}}, "the_crystal's_edges": {"r²SCAN+rVV10": {"top": {"ionisation_energy": 7.04, "electron_affinity": 2.46}, "bottom": {"ionisation_energy": 7.04, "electron_affinity": 2.46}, "gap": 4.58}, "one-shot HSE06": {"top": {"ionisation_energy": 7.76, "electron_affinity": 1.97}, "bottom": {"ionisation_energy": 7.76, "electron_affinity": 1.96}, "gap": 5.8}}}, "r²SCAN+rVV10_structure": {"about": "Coordinations are Hoppe's effective ones, with their weighted bond lengths. An anion's charge is Bader's, with its hydrogens'. A face's anions are those down to 1.2 Å under its outer layer of cations.", "space_group_within_0.05_A": "P2_1", "its_cut_leaves_two_like_faces": true, "the_crystal": {"coordination": 6.7, "bond_A": 2.156, "bader_charge_e": 2.69, "anions": ["8 O on 4 cations at 2.23 Å, -1.34 e"]}, "layers_of_cations_from_the_top": {"coordination": [5.2, 6.0, 6.7, 6.4, 6.7, 6.7, 6.4, 6.8, 6.0, 5.2], "bond_A": [2.089, 2.116, 2.164, 2.143, 2.16, 2.16, 2.143, 2.166, 2.116, 2.09], "bader_charge_e": [2.6, 2.66, 2.69, 2.68, 2.69, 2.69, 2.68, 2.69, 2.66, 2.6]}, "spacings_between_them_A": [1.524, 1.998, 1.791, 1.823, 1.821, 1.823, 1.79, 1.996, 1.524], "their_changes_from_the_crystal's_percent": [-16.2, 9.9, -1.5, 0.3, 0.1, 0.3, -1.5, 9.8, -16.2], "each_face's_anions_and_any_foreign_ones_inside": {"top": ["2 O on 2 cations at 2.04 Å, -1.26 e", "2 O on 3 cations at 2.12 Å, -1.32 e"], "bottom": ["2 O on 2 cations at 2.04 Å, -1.26 e", "2 O on 3 cations at 2.13 Å, -1.32 e"]}, "cell_A": [[5.084, 0.0, 0.0], [0.0, 7.275, 0.0], [0.0, 0.0, 31.6]], "fractional_positions": {"O": "0.1444 0.0978 0.7787; 0.6735 0.6699 0.7689; 0.1583 0.5745 0.7563; 0.6964 0.0846 0.7518; 0.2365 0.8741 0.7077; 0.7023 0.3773 0.7063; 0.2013 0.2902 0.7016; 0.7416 0.8200 0.6952; 0.2809 0.6026 0.6534; 0.7698 0.1159 0.6490; 0.2688 0.0613 0.6373; 0.8010 0.5718 0.6332; 0.2718 0.3582 0.5919; 0.7688 0.8621 0.5915; 0.2624 0.7999 0.5821; 0.7711 0.3053 0.5805; 0.2646 0.0986 0.5349; 0.7633 0.6026 0.5341; 0.2640 0.5504 0.5228; 0.7657 0.0502 0.5224; 0.2654 0.8450 0.4775; 0.7641 0.3448 0.4771; 0.2634 0.2929 0.4657; 0.7639 0.7968 0.4648; 0.2713 0.5902 0.4193; 0.7624 0.0956 0.4177; 0.2688 0.0332 0.4084; 0.7717 0.5372 0.4079; 0.3019 0.3235 0.3667; 0.7696 0.8341 0.3626; 0.2710 0.7805 0.3508; 0.7817 0.2927 0.3465; 0.2417 0.0761 0.3046; 0.7033 0.6045 0.2983; 0.2041 0.5189 0.2938; 0.7365 0.0218 0.2921; 0.1968 0.8114 0.2480; 0.6595 0.3212 0.2435; 0.1750 0.2278 0.2311; 0.6451 0.7980 0.2213", "Zr": "0.9507 0.8567 0.7546; 0.9751 0.3149 0.7544; 0.4676 0.6077 0.7157; 0.5054 0.0947 0.6969; 0.0217 0.8255 0.6443; 0.0160 0.3433 0.6419; 0.5218 0.5828 0.5870; 0.5208 0.0817 0.5859; 0.0160 0.8260 0.5294; 0.0180 0.3248 0.5280; 0.5178 0.5702 0.4717; 0.5159 0.0692 0.4705; 0.0207 0.8135 0.4140; 0.0218 0.3125 0.4128; 0.5161 0.5524 0.3579; 0.5218 0.0697 0.3556; 0.0060 0.8013 0.3029; 0.9680 0.2890 0.2843; 0.4757 0.5807 0.2455; 0.4510 0.0397 0.2453"}}, "notes_on_the_results": {"doubts": ["Any faces with which it leaves its phase are passed over, so its faces needn't be those that it has at other thicknesses.", "No barrier towards the lower film was calculated, so this one may only rest on a shoulder on the way there."]}, "run_times": ["a crystal's r²SCAN+rVV10 relaxation in VASP, with steps from PET-MAD, 10 runs (12 to 24 atoms): 274 to 1,537 s each on 16 vCPUs (AMD EPYC, Intel Xeon).", "a search of the faces with the learned potential PET-MAD, 2 runs (60 atoms): 173 to 295 s each on 16 vCPUs (Intel Xeon).", "a film's r²SCAN+rVV10 relaxation in VASP, with steps from PET-MAD, 2 runs (60 atoms): 610 to 2,051 s each on 16 vCPUs (Intel Xeon).", "relaxations with the learned potential PET-MAD, 3 runs (60 atoms): 56 to 137 s each on 8 vCPUs (AMD EPYC, Intel Xeon).", "a film's single points in VASP, in r²SCAN+rVV10, r²SCAN, PBEsol and the LDA, with Bader's charges by critic2 (60 atoms): 1,071 s on 16 vCPUs (AMD EPYC).", "a film's one-shot HSE06 single point in VASP, after one in r²SCAN+rVV10 (60 atoms): 1,123 s on 16 vCPUs (AMD EPYC).", "a crystal's single points in VASP, in r²SCAN+rVV10, r²SCAN, PBEsol and the LDA, with Bader's charges by critic2 (12 atoms): 152 s on 8 vCPUs (Intel Xeon).", "a crystal's one-shot HSE06 single point in VASP, after one in r²SCAN+rVV10, 3 runs (12 atoms): 183 to 213 s each on 8 vCPUs (AMD EPYC).", "a crystal's single points in VASP, in r²SCAN+rVV10, r²SCAN, PBEsol and the LDA, with Bader's charges by critic2, 2 runs (12 atoms): 155 to 179 s each on 16 vCPUs (AMD EPYC).", "a crystal's r²SCAN+rVV10 relaxation in VASP, with steps from PET-MAD, 2 runs (12 atoms): 330 to 446 s each on 8 vCPUs (Intel Xeon)."]}